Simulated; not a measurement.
{"formula": "ZrCl", "space_group": "R-3m", "property": "Bader charges", "method": {"name": "r²SCAN+rVV10, with Bader's analysis of the density", "program": "our DFT code", "known_error": "In our tests on over 100 crystals, our DFT code's and VASP's mean charges of an element differed by 0.01 e in the median, and by about 0.3 e at most, in perchlorates, where our DFT code's match a calculation with all the electrons."}, "notes": ["A Bader charge is not an oxidation state: in a salt it's usually smaller, and in an alloy it also counts how the atoms share the space.", "Our own script averages the atoms' charges, and gives any maximum of the density on a bond between two like atoms of a non-metal or metalloid to those atoms.", "Electrons between the atoms, as in an electride, count as an atom's unless the density has a maximum there."], "structure": {"cell": {"a": 3.428, "c": 26.627}, "sites": [["Zr", "6c", 0, 0, 0.1222], ["Cl", "6c", 0, 0, 0.3904]], "relaxed_in": "r²SCAN+rVV10", "starting_structure": "a calculated one from the Materials Project"}, "values": {"mean_charges_e": {"Zr": 0.73, "Cl": -0.73}, "mean_basin_volumes_Å3": {"Zr": 19.8, "Cl": 25.3}}, "ground_state": {"method": "r²SCAN+rVV10", "program": "our DFT code", "energy_above_hull_meV_per_atom": 0, "magnetic_order": "none"}, "run_times": {"this_property": ["Our DFT code, r²SCAN+rVV10 single point with Bader charges (4 atoms, 2,700 k-points): 18 s on 4 vCPUs (AMD EPYC)."]}}